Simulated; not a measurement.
{"formula": "ZnSiSb2", "space_group": "I-42d", "property": "lattice thermal conductivity", "of": {"temperature_K": 300}, "method": {"name": "the phonons' Boltzmann equation with three-phonon, four-phonon and isotope scattering, and wave-like tunnelling between branches, on forces from r²SCAN+rVV10", "program": "The DFT code, phono3py 4.13 and FourPhonon 1.3, with our own scripts for the force constants", "known_error": "In our test of r²SCAN near 300 K on 44 crystals that are bonded in three dimensions, it lay typically 13% above single crystals' measured values and 50% above polycrystals', and one in ten was off by a factor of 2."}, "notes": ["The crystal is taken as perfectly ordered, and any mixing of its elements on one kind of site, as in a solid solution, would usually lower the conductivity, and greatly if their masses differ widely.", "The conductivity is a mean over directions, for the perfect lattice as it is at 0 K, whether or not that survives to this temperature.", "The force constants were fitted to the forces in 140 randomly displaced supercells, with Born charges found by perturbation theory with r²SCAN.", "The strongest bonds set the cubic forces' share, which says little of a loosely held atom.", "The carriers' medians are weighted by the heat that each mode carries, and that of the free path needn't be the product of the other two. These medians follow whichever modes still carry the heat, so more scattering can raise them.", "Branches are counted from the lowest at each wavevector.", "The phonons' mesh has 1,210 wavevectors, and a listed mode's share of the heat is that of all its equivalent wavevectors together. The modes nearest Γ also stand for the longer waves that the mesh misses, so their shares, and those of the lowest frequencies, depend on the mesh.", "Tunnelling between branches is in the conductivity, and is left out of the shares of the heat and of the medians.", "The grains' walls are taken to scatter every phonon. The values by axis within one grain have the bulk crystal's tunnelling.", "Wavevectors q are in the reciprocal axes of the conventional cell.", "The values leave out spin–orbit coupling.", "The remaining notes are on the crystal's structure and ground state.", "Without spin–orbit coupling, a narrow gap in r²SCAN+rVV10 of a compound of Sb, Te, Hg or Tl can be too wide as well as too narrow.", "With spin–orbit coupling a gap in r²SCAN+rVV10 is usually too narrow, so it needn't be nearer the real one than the gap without."], "values": {"conductivity_W_per_m_K": 21, "conductivity_by_axis_W_per_m_K": {"a": 22, "b": 22, "c": 21}, "isotopically_pure_conductivity_W_per_m_K": 22, "conductivity_in_100_nm_grains_W_per_m_K": 6.8, "conductivity_by_axis_within_one_100_nm_grain_W_per_m_K": {"a": 7.3, "b": 7.3, "c": 5.8}, "frequency_below_which_heat_is_carried_in_100_nm_grains_cm-1": {"50%": 64, "90%": 114}, "percent_of_heat_by_the_lowest_three_branches_in_100_nm_grains": 45, "lattice_thermal_diffusivity_mm2_per_s": 15, "isochoric_heat_capacity_MJ_per_m3_K": 1.41, "heat_carriers": {"median_free_path_nm": 450, "median_speed_km_per_s": 2.3, "median_lifetime_ps": 180, "percent_of_heat_capacity_that_carries_half_the_heat": 0.79}, "frequency_below_which_heat_is_carried_cm-1": {"50%": 35, "90%": 85}, "percent_of_heat_by_frequency_cm-1": {"0 to 20": 9, "20 to 40": 48, "40 to 60": 21, "60 to 80": 10, "80 to 100": 8, "100 to 120": 3, "over 120": 3}, "percent_of_heat_by_branch": {"1": 28, "2": 26, "3": 23, "4": 2, "5": 4, "6": 4, "7 to 24": 14}, "modes_that_carry_the_most_heat": [{"branch": 3, "at": "q = (1/11, 0, 1/5)", "equivalent_wavevectors": 8, "frequency_cm-1": 34, "speed_km_per_s": 4.3, "lifetime_ps": 300, "percent_of_heat": 5.4}, {"branch": 3, "at": "q = (1/11, 0, 0)", "equivalent_wavevectors": 4, "frequency_cm-1": 21, "speed_km_per_s": 4.2, "lifetime_ps": 540, "percent_of_heat": 4.9}, {"branch": 3, "at": "q = (0, 0, 1/5)", "equivalent_wavevectors": 2, "frequency_cm-1": 23, "speed_km_per_s": 4.1, "lifetime_ps": 610, "percent_of_heat": 3.1}, {"branch": 3, "at": "q = (1/11, 1/11, 0)", "equivalent_wavevectors": 4, "frequency_cm-1": 33, "speed_km_per_s": 4.4, "lifetime_ps": 310, "percent_of_heat": 2.7}, {"branch": 1, "at": "q = (2/11, 1/11, 1/5)", "equivalent_wavevectors": 16, "frequency_cm-1": 28, "speed_km_per_s": 2.2, "lifetime_ps": 330, "percent_of_heat": 2.4}, {"branch": 1, "at": "q = (1/11, 0, 1/5)", "equivalent_wavevectors": 8, "frequency_cm-1": 15, "speed_km_per_s": 2.0, "lifetime_ps": 540, "percent_of_heat": 2.1}, {"branch": 2, "at": "q = (1/11, 0, 0)", "equivalent_wavevectors": 4, "frequency_cm-1": 15, "speed_km_per_s": 2.8, "lifetime_ps": 510, "percent_of_heat": 2.0}, {"branch": 2, "at": "q = (2/11, 1/11, 1/5)", "equivalent_wavevectors": 16, "frequency_cm-1": 30, "speed_km_per_s": 2.1, "lifetime_ps": 310, "percent_of_heat": 2.0}], "heat_capacity_weighted_anharmonic_linewidth_percent_of_frequency": 0.55, "cubic_forces_at_classical_thermal_displacements_percent_of_harmonic": 17, "four_phonon_percent_of_heat_carrying_phonons_scattering": 15, "tunnelling_percent_of_conductivity": 1}, "structure": {"cell": {"a": 6.038, "c": 11.898}, "sites": [["Zn", "4a", 0, 0, 0], ["Si", "4b", 0, 0, 0.5], ["Sb", "8d", 0.2541, 0.25, 0.125]], "relaxed_in": "r²SCAN+rVV10", "starting_structure": "a calculated one from the Alexandria database"}, "ground_state": {"method": "r²SCAN+rVV10", "program": "dft", "energy_above_hull_meV_per_atom": 40, "magnetic_order": "none"}, "notes_on_the_results": {"notes": ["The conductivity would be 18% higher without four-phonon scattering, and unchanged in the relaxation-time approximation.", "Our own correction for the longest sound waves, which phono3py's mesh samples poorly, gives 13% of the conductivity.", "By the fitted force constants, the lowest optical mode at Γ is 57 cm⁻¹, moving the atoms mostly perpendicular to c, with 63% of its kinetic energy on Sb and 33% on Zn; and the lowest mode of the waves that double the cell, at q = (1/2, 1/2, 0), is 45 cm⁻¹, moving the atoms mostly perpendicular to c, with 67% of its kinetic energy on Sb and 28% on Zn.", "A separate calculation of its harmonic spectrum, by frozen waves, found no imaginary mode at its own wavevectors."]}, "run_times": {"this_property": ["Drawing of randomly displaced supercells: 2 s on 4 vCPUs (AMD EPYC).", "r²SCAN+rVV10 single point, 140 runs: from 7 s (32 atoms, 9 k-points) to 24 s (40 atoms, 12 k-points) on 16 vCPUs (AMD EPYC), summing to 28 min.", "r²SCAN+rVV10 single point, 4 runs (24 atoms, 9 k-points): 15 s each on 4 vCPUs (AMD EPYC), summing to 60 s.", "r²SCAN DFPT permittivity and Born charges with their ground state (8 atoms, 5×5×5 k-mesh, 9×9×9 k-mesh for the density and further k-points of its own for the field's response): 1.9 min on 16 vCPUs (AMD EPYC).", "phono3py and FourPhonon, phonon Boltzmann transport with three-phonon scattering and randomly sampled four-phonon processes, after a fit of force constants to given forces (8 atoms, 1,210 three-phonon q-points): 2.6 min on 16 vCPUs (AMD EPYC).", "Together these used 8.7 vCPU-hours."]}}